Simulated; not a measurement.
{"formula": "GaAs", "space_group": "F-43m", "property": "relaxed structure and ground state", "method": {"name": "PBE", "program": "dft", "in_general": "The crystal is relaxed with density functional theory in a plane-wave PAW code, using PBE, a GGA functional, with spin. DFT starts from a learned potential's guess (PET-MAD or PET-OMat) where that lies near the starting structure, and from the starting structure too where the guess goes far. A few collinear magnetic orders are tried wherever a moment survives, and the relaxation keeps the starting symmetry unless such an order lowers it. All this is at 0 K, for perfectly ordered crystals, without zero-point energy, spin–orbit coupling, a Hubbard U or long-range dispersion forces."}, "structure": {"cell": {"a": 5.744}, "sites": [["Ga", "4a", 0, 0, 0], ["As", "4c", 0.25, 0.25, 0.25]], "relaxed_in": "PBE", "starting_structure": "a measured one from the Crystallography Open Database", "before_relaxation": {"space_group": "F-43m", "cell": {"a": 5.654}, "sites": [["Ga", "4a", 0, 0, 0], ["As", "4c", 0.25, 0.25, 0.25]]}}, "values": {"volume_Å3_per_atom": 23.69, "density_g_per_cm3": 5.07, "formation_energy_eV_per_atom": -0.35, "band_gap_eV": 0.17, "least_direct_gap_eV": 0.17, "magnetic_order": "none"}, "measured": ["Measured at an unlisted temperature: a = 5.654 Å (Wyckoff, Crystal Structures, volume 1, 1963; COD 9008845). The relaxed volume is 4.8% larger."], "notes_on_the_results": {"notes": ["Relaxed GaAs: space group F-43m, 2 atoms in the primitive cell, 23.69 Å³ per atom, 5.07 g/cm³", "Neighbours: Ga has 4 As at 2.49 Å [GaAs₄ tetrahedron]. As has 4 Ga at 2.49 Å.", "Formation energy: −0.350 eV per atom, from α-Ga (space group Cmce) and grey As (space group R-3m).", "Magnetism: no moments survive from a start with parallel spins.", "Band gap (PBE): 0.17 eV, direct, at Γ."]}, "run_times": {"this_calculation": ["PBE single point, 4 runs (2 atoms): from 1 s (6×6×6 k-mesh, light settings) to 3 s (9×9×9 k-mesh) on 4 vCPUs (Intel Xeon), summing to 8 s.", "PBE relaxation (2 atoms, 7×7×7 k-mesh, 5 steps): 9 s on 4 vCPUs (Intel Xeon).", "PBE single point with band energies, 3 runs (2 atoms, 8×8×8 k-mesh): from 1 s (bands at 2 k-points) to 5 s (bands at 96 k-points) on 4 vCPUs (Intel Xeon), summing to 9 s.", "Together these used 1.7 vCPU-minutes."]}}